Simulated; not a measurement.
{"formula": "ZnBeSe2", "space_group": "Pna2_1", "property": "relaxed structure and formation energy", "method": {"name": "r²SCAN", "program": "dft", "known_error": "On compounds other than oxides and halides in our tests, it missed measured formation enthalpies by 0.06 eV per atom and volumes by 1.6% on average. Its competing phases and elements may have used any of our builds. Put on one zero, their energies agreed within 0.13 meV per atom in nine of ten, but about one magnetic run in fifty ended in another state."}, "notes": ["A learned potential took the relaxation's first steps, and DFT finished it. No distortion of lower symmetry was looked for, except any that an order of spins or orbitals brings, so the crystal may be unstable against one.", "The hull is built from a list of measured and predicted phases of these elements, in the same method. Most of those were relaxed by a learned potential and then loosely by DFT, which in a few left the potential's cell as it was.", "A label such as Se1 counts that element's sites, in the structure's order.", "The formation energy is relative to hcp Zn, hcp Be and trigonal Se.", "Our list of phases has no other structure of this formula, so none was compared.", "The gap in r²SCAN is typically 20 to 30% too narrow, by our tests."], "structure": {"cell": {"a": 6.584, "b": 7.651, "c": 6.283}, "sites": [["Zn", "4a", 0.0872, 0.1239, 0], ["Be", "4a", 0.0776, 0.6255, 0.0015], ["Se", "4a", 0.0683, 0.6108, 0.6435], ["Se", "4a", 0.0976, 0.1392, 0.6108]], "relaxed_in": "r²SCAN", "before_relaxation": {"source": "a calculated one from the Alexandria database", "space_group": "Pna2_1", "cell": {"a": 6.635, "b": 7.709, "c": 6.331}, "sites": [["Zn", "4a", 0.0877, 0.1238, 0], ["Be", "4a", 0.0773, 0.6257, 0.0011], ["Se", "4a", 0.0669, 0.6094, 0.6446], ["Se", "4a", 0.0989, 0.1406, 0.6092]]}}, "values": {"formation_energy_eV_per_atom": -0.882, "energy_above_hull_meV_per_atom": 13, "cohesive_energy_eV_per_atom": 3.46, "band_gap_eV": 3.17, "gap_is_direct": true, "least_direct_gap_eV": 3.17, "density_g_per_cm3": 4.88, "volume_Å3_per_atom": 19.78, "magnetic_order": "none", "dimensions_of_bonding": 3, "is_polar": true, "nearest_neighbours_Å": {"Be–Se": 2.23, "Zn–Se": 2.44}, "neighbours": {"Zn": "4 Se (1 at 2.44 and 3 at 2.45 Å) [ZnSe₄ tetrahedron]", "Be": "4 Se (1 at 2.23 and 3 at 2.25 Å) [BeSe₄ tetrahedron]", "Se1": "2 Be at 2.23 and 2.25 Å and 2 Zn at 2.44 and 2.45 Å", "Se2": "2 Be at 2.25 Å and 2 Zn at 2.45 Å"}, "shortest_distances_of_other_pairs_Å": {"Zn–Be": 3.75, "Be–Be": 3.8, "Zn–Zn": 3.82}, "lowest_mixture_of_other_formulas": [{"formula": "BeSe", "space_group": "F-43m", "share_of_atoms": 0.5, "formation_energy_eV_per_atom": -0.939, "structure_is_from": "the Materials Project"}, {"formula": "ZnSe", "space_group": "F-43m", "share_of_atoms": 0.5, "formation_energy_eV_per_atom": -0.851, "structure_is_from": "the Materials Project"}], "energy_above_that_mixture_meV_per_atom": 13}, "notes_on_the_results": {"notes": ["Through its 4 Se, Zn shares corners with 4 Zn (Zn–Se–Zn 103°) and 8 Be. Through its 4 Se, Be shares corners with 8 Zn and 4 Be (Be–Se–Be 116 to 117°).", "No moments survive from a start with parallel spins.", "The band gap is direct, at Γ."]}, "run_times": {"relaxation_and_ground_state": ["The learned potential PET-MAD, first guess at the structure, which DFT may not use (16 atoms): 19 s on 4 vCPUs (AMD EPYC).", "r²SCAN single point, 2 runs (16 atoms): 28 s (36 k-points, spin-polarised) and 32 s (120 k-points) on 4 vCPUs (AMD EPYC).", "r²SCAN relaxation (16 atoms, 36 k-points, 3 steps): 18 s on 4 vCPUs (AMD EPYC).", "r²SCAN single point with band energies (16 atoms, 36 k-points, bands at 55 k-points): 14 s on 16 vCPUs (AMD EPYC).", "r²SCAN single point with band energies (16 atoms, 36 k-points, bands at 18 k-points): 24 s on 4 vCPUs (AMD EPYC).", "Together these used 12 vCPU-minutes."]}}